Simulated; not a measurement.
{"formula": "C13H8Cu2N2O5", "space_group": "C2/c", "property": "effective masses", "method": {"name": "r²SCAN+rVV10 without spin–orbit coupling or phonons, as the bare bands' conductivity masses, averaged over each edge's carriers at 300 K", "program": "The DFT code and BoltzTraP2 26.3.1"}, "notes": ["The layers lie in the ab plane.", "A carrier's mass is the harmonic mean over directions.", "The distance to the next band is the least at one k-point, among the states within 0.1 eV of the edge.", "A density-of-states mass gives the effective density of states at 300 K, and can lie under the conductivity mass where a band isn't parabolic.", "Values are capped at 50 mₑ. A heavier mass is only rough, and the interpolation's noise can make it far too light.", "Coordinates of k are in the reciprocal axes of the conventional cell.", "The remaining notes are on the crystal's structure and ground state.", "r²SCAN binds monovalent Cu in oxides too weakly against divalent Cu and the metal, by about 0.1 eV for each Cu atom in our test against measurement. So it makes Cu₂O unstable against CuO and Cu, though the real one is stable.", "r²SCAN+rVV10 puts Cu's and Ag's filled d levels too high, so such a compound's gap is typically 0.6 to 1.1 eV too narrow, and can close."], "caution": "Some of these results are doubtful; see the notes after them.", "structure": {"cell": {"a": 13.565, "b": 8.255, "c": 11.978, "beta": 95.89}, "sites": [["N", "8f", 0.1787, 0.0182, 0.4238], ["H", "8f", 0.0548, 0.4194, 0.435], ["H", "8f", 0.1543, 0.1317, 0.0558], ["H", "8f", 0.1744, 0.399, 0.848], ["H", "8f", 0.2166, 0.1735, 0.2997], ["Cu", "8f", 0.0603, 0.0459, 0.8262], ["C", "4e", 0, 0.1313, 0.25], ["C", "8f", 0.0962, 0.2493, 0.634], ["C", "8f", 0.1295, 0.4378, 0.4742], ["C", "8f", 0.1606, 0.3606, 0.575], ["C", "8f", 0.1961, 0.4636, 0.9254], ["C", "8f", 0.2089, 0.0553, 0.0215], ["C", "8f", 0.2429, 0.1137, 0.3775], ["O", "4e", 0, 0.2726, 0.25], ["O", "8f", 0.0135, 0.2077, 0.5846], ["O", "8f", 0.1318, 0.2034, 0.7304]], "relaxed_in": "r²SCAN+rVV10", "starting_structure": "a measured one from the Crystallography Open Database"}, "values": {"electron_mass_mₑ": 6.3, "electron_masses_by_direction_mₑ": {"at 4° from a": 4.1, "along b": 5.5, "at 4° from the normal to the ab plane": 20}, "electron_mass_within_layers_mₑ": 4.7, "electron_density_of_states_mass_mₑ": 8.6, "effective_density_of_conduction_states_at_300_K_per_cm3": 6.4e+20, "conduction_bottom_at": "near k = (0.21, 0, 0.35)", "distance_to_the_next_conduction_band_eV": 0.0, "hole_mass_mₑ": 44, "hole_masses_by_direction_mₑ": {"at 10° from [101]": 22, "along b": "over 50", "at 17° from [10−1]": "over 50"}, "hole_mass_within_layers_mₑ": 41, "hole_density_of_states_mass_mₑ": 14, "effective_density_of_valence_states_at_300_K_per_cm3": 1.3e+21, "valence_top_at": "Γ", "distance_to_the_next_valence_band_eV": 0.0}, "ground_state": {"method": "r²SCAN+rVV10", "program": "dft", "energy_above_hull_meV_per_atom": 236, "magnetic_order": "none"}, "notes_on_the_results": {"notes": ["Holes, whose edge lies at Γ: 21.6 mₑ at 10° from [101], 74 along b and 110 at 17° from [10−1], with a harmonic mean of 43.6. Within the layers the mass runs from 28.7 mₑ along a to 74 along b, with a harmonic mean of 41.4, or 36.5 with the heavier counted as 50. Their density-of-states mass, with all bands and valleys, is 14.2 mₑ. At the edge's own wavevector, the next band lies 0.05 eV lower. Among the states within 0.1 eV of the edge, that vertical distance falls to zero.", "The remaining notes are on the crystal's structure and ground state.", "Its volume ends 6% smaller than in the measured structure from which it began. The calculation leaves out thermal and zero-point expansion."], "on_the_method": {"known_error": "We have no test on bands as narrow as its electrons' and holes', whose masses depend strongly on the functional, and whose real carriers often hop as small polarons."}}, "run_times": {"this_property": ["r²SCAN+rVV10 single point with band energies, 6 runs (60 atoms, 18 k-points): from 9 s (bands at 1 k-point) to 74 s (bands at 320 k-points) on 16 vCPUs (AMD EPYC), summing to 4.0 min.", "BoltzTraP2, band interpolation and Boltzmann transport (60 atoms, 9 bands, 260 irreducible k-points): 3 s on 4 vCPUs (AMD EPYC).", "Together these used 64 vCPU-minutes."]}}